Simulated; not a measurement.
{"formula": "LuRu3O9", "space_group": "P2_1/m", "property": "band gap", "method": {"name": "HSE06, without phonons or spin–orbit coupling", "program": "dft", "known_error": "In our one test on a magnet of a 4d or 5d metal HSE06's gap was about 2 eV wider than the measured one, and in 44 magnetic insulators of 3d metals it missed by 0.7 eV on average."}, "notes": ["Whether the gap is direct is judged in the zone of the magnetic cell, which is twice as large as the crystal's primitive cell and folds its bands.", "The remaining notes are on the crystal's structure and ground state.", "r²SCAN can choose the wrong magnetic order, or give one to a crystal that really has none."], "caution": "Some of these results are doubtful; see the notes after them.", "structure": {"cell": {"a": 5.101, "b": 7.23, "c": 7.981, "beta": 94.18}, "sites": [["Lu", "2e", 0.0343, 0.25, 0.4319], ["Ru", "2a", 0, 0, 0], ["Ru", "4f", 0.4633, 0.0045, 0.6939], ["O", "2e", 0.11, 0.25, 0.9848], ["O", "2e", 0.3237, 0.25, 0.6601], ["O", "2e", 0.4065, 0.25, 0.305], ["O", "4f", 0.1467, 0.5676, 0.7864], ["O", "4f", 0.2552, 0.5437, 0.4694], ["O", "4f", 0.3222, 0.5603, 0.1203]], "relaxed_in": "r²SCAN", "starting_structure": "a guess, made by putting other elements into another crystal's structure, and relaxing or resizing it with learned potentials"}, "values": {"band_gap_eV": 1.44, "gap_type": "indirect, but nearly direct", "least_direct_gap_eV": 1.47}, "ground_state": {"method": "r²SCAN", "program": "dft", "energy_above_hull_meV_per_atom": 0, "band_gap_eV": 0.39, "magnetic_order": "antiferromagnetic"}, "notes_on_the_results": {"notes": ["HSE06 can hold up moments and open a false gap in a compound of a 4d or 5d metal that is really a metal, as many ruthenates and molybdates are.", "The remaining notes are on the crystal's structure and ground state.", "The ground state leaves out spin–orbit coupling, which is strong on Ru, and can change or remove the moments, and with them the order and any gap."]}, "run_times": {"this_property": ["HSE06 single point with band energies (52 atoms, 18 k-points, bands at 7 k-points, spin-polarised): 2.0 min on 32 vCPUs (AMD EPYC)."]}}